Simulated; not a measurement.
{"formula": "Na2Ge3P3", "space_group": "C2/m", "property": "point defect", "of": {"defect": "Se on P's site", "site": ["P", "4i", 0.2522, 0, 0.804]}, "method": {"name": "DD-RSH-CAM supercell at one k-point, with the atoms held where r²SCAN left them after a search in PBEsol, and corrected for its size", "program": "VASP 6.6.1, with our DFT code for the band gap and the permittivities, and pydefect 0.10.1 for the correction", "known_error": "Seventeen donors' levels were 0.19 eV from measured ones on average, but the six deeper than 0.1 eV were 0.4 off and the worst 1.7."}, "notes": ["Charges from +1 to −1 were calculated, in a supercell of 48 atoms whose images lie 10.3 Å apart. There, at one mean-value k-point, away from Γ, VASP relaxed twelve defect structures with PBEsol, and then, with r²SCAN, the best at each charge that the defect held. A relaxation stops, often at its first step in the second functional, once it is predicted to gain under 4 meV more in the first or 8 meV in the second, and that gain is counted. One that runs out of steps may have up to 50 meV left. The size correction (after Kumagai and Oba) uses a static permittivity of 11.3 to 13.0 by axis. Of three sites it is on the one that is lowest at a charge of +1, by 0.39 and 0.63 eV in PBEsol. Its other charges were started only there, and on another site its levels may differ.", "The remaining notes are on the crystal's structure and ground state.", "The gap in r²SCAN is typically 20 to 30% too narrow, by our tests."], "caution": "Some of these results are doubtful; see the notes after them.", "structure": {"cell": {"a": 17.614, "b": 3.615, "c": 11.374, "beta": 93.06}, "sites": [["Na", "4i", 0.1531, 0, 0.0345], ["Na", "4i", 0.1674, 0, 0.3608], ["Ge", "4i", 0.01, 0, 0.207], ["Ge", "4i", 0.0433, 0, 0.5885], ["Ge", "4i", 0.3273, 0, 0.2376], ["P", "4i", 0.2522, 0, 0.804], ["P", "4i", 0.373, 0, 0.4373], ["P", "4i", 0.4356, 0, 0.1288]], "relaxed_in": "r²SCAN", "starting_structure": "a calculated one from the Open Quantum Materials Database"}, "values": {}, "ground_state": {"method": "r²SCAN", "program": "our DFT code", "energy_above_hull_meV_per_atom": 0, "magnetic_order": "none"}, "notes_on_the_results": {"notes": ["VASP then ran DD-RSH-CAM on two of the defect's structures and on the perfect cell, with the atoms held. Those are the states that were stable in r²SCAN or might become so, and the hybrid hasn't tested any other charge. The valence-band top is the perfect cell's highest level, moved by r²SCAN's step from its k-point to the true top, and the gap of 1.9 eV is DD-RSH-CAM's by our DFT code. DD-RSH-CAM's share of exact exchange falls from 100% at short range to 13% at long range, which is the inverse of the crystal's electronic permittivity, and is half way between at 0.4 Å.", "Its levels in DD-RSH-CAM aren't settled, since at a charge of 0 a carrier has a wide orbital, which in so small a cell gains up to 0.2 eV too much by exchange with itself.", "Counting from the valence-band top, the study from r²SCAN's energies, in HSE06's gap of 1.7 eV, has (+1/0) not settled.", "These further numbers aren't settled. By DD-RSH-CAM's own states, at +1 and 0, (+1/0) lies 0.18 eV below the conduction-band bottom. The energy of an electron in a wide orbital depends on the cell. At its one k-point, the perfect crystal's lowest empty level lies 0.28 eV above the conduction-band bottom, and the electron gains up to 0.23 eV by exchange with itself."]}, "run_times": {"this_property": ["Our DFT code, r²SCAN DFPT permittivity and Born charges with their ground state (16 atoms, 60 k-points, further k-points of its own for the field's response): 72 s on 16 vCPUs (AMD EPYC).", "Our DFT code, RPA@r²SCAN dielectric matrix at one q-point with its ground state (16 atoms, 3 k-points, 1,509 empty bands, 150 eV screening cutoff): 34 s on 16 vCPUs (AMD EPYC).", "Our DFT code, DD-RSH-CAM single point (16 atoms, 60 k-points): 2.8 min on 32 vCPUs (Intel Xeon).", "Our DFT code, DD-RSH-CAM's screened stand-in single point with band energies (16 atoms, 60 k-points, bands at 6 k-points): 4.4 min on 32 vCPUs (Intel Xeon).", "Our DFT code, r²SCAN single point (16 atoms, 48 k-points): 19 s on 4 vCPUs (Intel Xeon).", "Our DFT code, HSE06 single point with band energies (16 atoms, 60 k-points, bands at 6 k-points): 2.5 min on 32 vCPUs (Intel Xeon).", "Our DFT code, r²SCAN single point with band energies (16 atoms, 60 k-points, bands at 4 k-points): 24 s on 4 vCPUs (Intel Xeon).", "Our DFT code, r²SCAN DFPT Γ-point phonons, permittivity and Born charges with their ground state (16 atoms, 60 k-points, further k-points of its own for the field's response): 80 s on 16 vCPUs (AMD EPYC).", "pydefect, finite-size charge corrections, 16 runs: 2 to 3 s each on 4 vCPUs (AMD EPYC), summing to 33 s.", "Its runs, timed or not, include those on the perfect crystal, and the semilocal search for the defect's structures."]}}